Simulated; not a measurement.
{"formula": "LaTi0.375Sc0.625O3", "space_group": "Pnma", "property": "random alloy", "of": {"alloy": "LaTi1-xScxO3", "x": 0.625}, "method": {"name": "r²SCAN+U (U = 1.4 eV on Ti) on a special quasirandom cell of 80 atoms, at 0 K and without the entropy of mixing; the gap is HSE06's without spin–orbit coupling, from that cell's highest filled level to its lowest empty one", "program": "The DFT code, and icet 4.0 for the arrangement", "known_error": "In our tests on seven magnetic oxides of Ti or V, HSE06's gap was 0.9 to 2.2 eV wider than the measured one."}, "notes": ["The gap is that of one small arrangement, whose outermost levels may lie on a few atoms, so it can differ in a larger cell.", "HSE06 can hold up the moments of an open d shell, and open a false gap in a compound that is really a metal, or make a real gap far too wide.", "r²SCAN+U can choose the wrong magnetic order for an end member, or give one to a crystal that really has none.", "The distances are means over each shared site's 6 nearest atoms.", "The formation energy is relative to double hcp La, hcp Sc (ferromagnetic in r²SCAN, unlike the real metal; the moments lower that metal by about 40 meV per Sc atom), Ti's fitted energy and O₂'s fitted energy."], "caution": "Some of these results are doubtful; see the notes after them.", "values": {"band_gap_eV": 2.3, "mixing_energy_meV_per_atom": 3.1, "interaction_parameter_eV_per_shared_site": 0.066, "formation_energy_eV_per_atom": -3.789, "net_spin_moment_μB_per_atom": 0.0, "mean_sizes_of_spin_moments_in_atomic_spheres_μB": {"Ti": 0.66}, "density_g_per_cm3": 5.92, "volume_Å3_per_atom": 13.06, "volume_above_vegards_law_percent": 0.0, "mean_nearest_neighbour_distances_Å": {"Ti–O": 2.06, "Sc–O": 2.1}}, "structure": {"cell": {"a": 5.747, "b": 8.023, "c": 5.665}, "sites": [["La", "4c", 0.0473, 0.25, 0.4897], [{"Ti": 0.375, "Sc": 0.625}, "4a", 0, 0, 0], ["O", "4c", 0.4761, 0.25, 0.5937], ["O", "8d", 0.2031, 0.5488, 0.706]], "relaxed_in": "r²SCAN+U", "starting_structure": "one between the relaxed LaTiO3 and LaScO3, both begun in the structure of LaTiO3, which is a measured one from the Crystallography Open Database"}, "ground_state": {"method": "r²SCAN+U", "program": "dft", "energy_above_hull_meV_per_atom": 3}, "notes_on_the_results": {"notes": ["The cell's spins were started in the antiferromagnetic order that was found for LaTiO3, with its ions' orbitals filled as in the end members. No other start was tried, so a lower state may exist, and a real alloy's spins may be disordered. The mixing energy is taken from each end member's own lowest state, which for LaScO3 has no moments.", "The search for the arrangement kept half of the Sc atoms on the sites of each direction of spin, as a random alloy has them on average. The cell is partly ordered, since its pairs' correlations miss a random alloy's by up to 0.56, so its mixing energy may differ from a random alloy's.", "A U can give moments to a compound with one d electron that really has none, as it does the metal SrVO₃, and VO₂, whose ions really pair. An end member here has similarly small moments, so the alloy's values may share that doubt.", "The structure is the supercell's average, in LaTiO3's symmetry, and the atoms lie up to 0.09 Å from its sites. A learned potential took the relaxation's first steps, and DFT finished it."]}, "run_times": {"this_property": ["r²SCAN+U single point, 11 runs (20 atoms): from 8 s (72 k-points, light settings) to 18 s (90 k-points, spin-polarised, light settings) on 4 vCPUs (AMD EPYC), summing to 2.7 min.", "r²SCAN+U single point, 21 runs (spin-polarised): from 9 s (20 atoms, 72 k-points, light settings) to 19 min (80 atoms, 48 k-points) on 16 vCPUs, summing to 26 min.", "r²SCAN+U search for the lowest filling of the orbitals, 2 runs (20 atoms, 18 k-points, spin-polarised, light settings): 11 to 94 s each on 4 vCPUs (AMD EPYC).", "r²SCAN+U relaxation, 4 runs (spin-polarised): from 22 s (20 atoms, 36 k-points, 8 steps) to 4.3 min (80 atoms, 12 k-points, 6 steps) on 16 vCPUs, summing to 6.0 min.", "r²SCAN+U single point with band energies, 4 runs (spin-polarised): from 21 s (20 atoms, 150 k-points, bands at 43 k-points) to 23 min (80 atoms, 48 k-points, bands at 81 k-points) on 16 vCPUs, summing to 33 min.", "The learned potential PET-MAD, first guess at the structure, which DFT may not use (20 atoms): 11 s on 4 vCPUs (AMD EPYC).", "r²SCAN single point, 3 runs (20 atoms): from 16 s (36 k-points, spin-polarised) to 19 s (150 k-points) on 4 vCPUs (AMD EPYC), summing to 52 s.", "r²SCAN relaxation, 2 runs (20 atoms, 5 steps): 16 s (24 k-points) and 17 s (36 k-points) on 4 vCPUs (AMD EPYC).", "r²SCAN single point with band energies, 3 runs (20 atoms, 150 k-points): from 9 s (bands at 19 k-points) to 12 s (bands at 72 k-points) on 16 vCPUs (AMD EPYC), summing to 31 s.", "The learned potential PET-OMat, relaxations of the shaken end members, with the choice of their supercell (80 atoms): 33 s on 4 vCPUs (Intel Xeon).", "icet and the learned potential PET-OMat, search for a special quasirandom structure, and its relaxation to start DFT from, 2 runs (80 atoms): 29 to 38 s each on 4 vCPUs (Intel Xeon).", "HSE06 single point with band energies (80 atoms, 4 k-points, bands at 3 k-points, spin-polarised): 5.1 min on 32 vCPUs (Intel Xeon).", "Together these used 21 vCPU-hours.", "Its runs, timed or not, include those on its pure end members."]}}